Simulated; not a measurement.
{"formula": "La4P3", "space_group": "R-3m", "property": "orbital make-up of the electronic states", "method": {"name": "r²SCAN+rVV10, with Löwdin's projections of the states", "program": "our DFT code", "known_error": "In our tests on 61 crystals, our DFT code and VASP agreed within 0.05 eV on a centre and 1 point on a share nine times in ten, but another choice of orbitals often changes a share by 10 to 60% of itself, and typically moves a centre by 0.1 eV, or by 0.3 for an early metal's d and 0.7 for a metal's p."}, "notes": ["Our DFT code projects the states on free atoms' orbitals, made orthogonal by Löwdin's method, and our own script averages over energy, so counts and shares are approximate.", "The remaining notes are on the crystal's structure and ground state.", "r²SCAN+rVV10 can give a metal moments that are too large, or that the real one lacks, and can choose the wrong order."], "structure": {"cell": {"a": 4.235, "c": 41.511}, "sites": [["La", "6c", 0, 0, 0.1233], ["La", "6c", 0, 0, 0.3744], ["P", "3a", 0, 0, 0], ["P", "6c", 0, 0, 0.2479]], "relaxed_in": "r²SCAN+rVV10", "starting_structure": "a calculated one from the Alexandria database"}, "values": {"filled_shells": null, "shares_at_the_fermi_level_percent": null}, "ground_state": {"method": "r²SCAN+rVV10", "program": "our DFT code", "energy_above_hull_meV_per_atom": 37, "magnetic_order": "ferromagnetic"}, "notes_on_the_results": {"notes": ["A run for this analysis departs from the ground state's: a moment differs by 0.41 μB. So one of the two isn't converged, or they are in different states. For that reason its figures, which follow, don't count as the crystal's values. Filled states per atom, of the shells that this analysis covers, with their centre, and in brackets their mean energies around the 10% and the 90% mark: La 5d, 2.0 electrons at −2.28 eV (−7.35 to −0.23); La 4f, 0.1 electrons at −2.04 eV (−5.26 to −0.36); P 3p, 3.8 electrons at −2.44 eV (−3.35 to −1.76). Energies are from the Fermi level, and states are counted down to −12 eV, or −17 for La 5d and P 3p. A shell may have gaps between its marks, and a little weight in a distant band can pull either one far out. The d shell of La is wide enough to take in part of its neighbours' states, so its count can be too high. The f shell of La is empty in the free atom, so what is counted in it is mixed in from other states, and depends much on the projection.", "A run for this analysis departs from the ground state's: a moment differs by 0.41 μB. So one of the two isn't converged, or they are in different states. For that reason its figures, which follow, don't count as the crystal's values. States at the Fermi level, per eV and per atom of each element: La 5d 0.591, La 4f 0.037 and P 3p 0.052. So the states there are 79% La 5d, 5% La 4f, 5% P 3p and 10% in other orbitals. The d shell of La is wide enough to take in part of its neighbours' states, so its share can be too high. The f shell of La is empty in the free atom, so its share depends much on the projection. All the states, of both spins, per eV and atom: 0.425 at the Fermi level. Below it they average 0.695 over 0.3 eV and 0.290 over 1.5 eV, and above it 0.526 and 0.796. Within 1.5 eV of the Fermi level, and averaged over about 0.1 eV, that density is highest (1.52) at the upper end of that range. Unaveraged, it is under 0.002, as in a gap or a very light band, from about −1.47 to −0.87 eV.", "The remaining notes are on the crystal's structure and ground state.", "Another structure of this formula, one built by analogy in space group I-43d, lies 21 meV per atom below the crystal."]}, "run_times": {"this_property": ["Our DFT code, r²SCAN+rVV10 single point with density of states, 3 runs (7 atoms, 18×18×18 k-mesh for the density of states, spin-polarised): from 4.2 min (10×10×10 k-mesh) to 7.3 min (15×15×15 k-mesh) on 16 vCPUs, summing to 18 min.", "Our DFT code, r²SCAN+rVV10 single point with density of states (7 atoms, 15×15×15 k-mesh, 18×18×18 k-mesh for the density of states, spin-polarised): 13 min on 32 vCPUs (Intel Xeon).", "Together these used 12 vCPU-hours."]}}